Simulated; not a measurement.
{"title": "Sn dissolved in WSi₂", "series": ["Guests in WSi₂, between the sites", "Guests in WSi₂, on the Si site", "Guests in WSi₂, on the W site", "Sn in silicides, between the sites", "Sn in silicides, on a metal's site", "Sn in silicides, on a non-metal's site"], "method": "Plane-wave PAW DFT in our DFT code, in a neutral periodic cell of the ideal crystal, of fixed size, at 0 K, with no zero-point energy or spin–orbit coupling. The learned potential PET-OMat-S 1.0 proposed starting structures, and gives none of the values. r²SCAN relaxed them with quicker settings: a 2×2×2 k-mesh, a smearing of 0.2 eV, coarser grids, larger cores for a host's late metals, and plane waves that fade out around 390 eV. r²SCAN's energies are single points at those structures, on a 5×5×5 mesh (interpolated from a coarser one) with that cutoff at 390 eV and a search for lower electronic and magnetic states, and are extrapolated from a smearing of 0.1 eV to none. PBEsol, RPBE and optB86b-vdW gave single points on the coarse mesh, with spin only where r²SCAN has moments and with those structures stretched to each one's own lattice, and take r²SCAN's correction for the mesh.", "definitions": "A solution energy is that of putting one guest atom in the crystal, and is positive where that costs energy. The guest comes from white (β) Sn. A removed host atom goes to a reservoir at either of two limits. Each is where the host meets that pure element (body-centred cubic W; diamond-cubic Si) or, if that comes first, where the other element's vacancies cost nothing. Each method has its own limits, which are named as in r²SCAN. These are outer bounds, which ignore antisites, the host's other compounds and any that the guest would form. A relaxation volume is by how much the defect would swell the crystal at a fixed shape (which the bulk modulus also assumes), from the cell's pressure. The strain energy is roughly what that swelling would take off the solution energy, and hasn't been taken off. A route's highest saddle includes the making of any vacancy, and so is its activation energy in equilibrium, along its easiest direction. Routes and sites that aren't listed aren't compared, and may be lower.", "known_errors": "These solution energies haven't been checked against measurements. Interstitials' barriers in compounds haven't been checked against measurements. In compounds, activation energies were on average 51% off the measured ones, and 9 of 10 were too high. That misses our mark for the values. In tests, a final mesh 1.6 times as dense moved 9 solution energies by 0.03 eV on average (0.9% of their size, and 0.06 eV at most). Cells of twice the size moved 15 solution energies by 0.05 eV on average (1.4% of their size, and 0.19 eV at most). VASP in our DFT code's place moved 9 solution energies by 0.01 eV on average (0.3% of their size, and 0.03 eV at most).", "doubts": ["Some of these results are doubtful; see the notes after them."], "host": {"name": "WSi₂", "structure": "tetragonal MoSi₂ type", "space_group": "I4/mmm (139)", "r²SCAN lattice constants, Å": [3.212, 3.212, 7.804], "r²SCAN bulk modulus, GPa": 234, "supercell": "192 sites, at least 15.03 Å from their images", "formation energy, eV per atom": {"r²SCAN": -0.31, "PBEsol": -0.45, "RPBE": -0.3, "optB86b-vdW": -0.31}, "r²SCAN mean Bader charges, e": {"W": 0.09, "Si": -0.04}, "r²SCAN chemical potentials, in eV from the pure elements'": {"W-rich": {"W": 0.0, "Si": -0.47}, "Si-rich": {"W": -0.94, "Si": 0.0}}}, "sites": {"on the W site": {"solution energy, eV": {"against pure W": {"r²SCAN": 6.39, "PBEsol": 5.98, "RPBE": 5.86, "optB86b-vdW": 5.87}, "W-rich": {"r²SCAN": 6.39, "PBEsol": 5.98, "RPBE": 5.86, "optB86b-vdW": 5.87}, "Si-rich": {"r²SCAN": 5.45, "PBEsol": 4.64, "RPBE": 4.95, "optB86b-vdW": 4.95}}, "agreement": "r²SCAN, PBEsol, RPBE and optB86b-vdW put its value against pure W from 5.86 to 6.39 eV, a spread of 8% of r²SCAN's value.", "in r²SCAN": {"guest's nearest atoms' distances, Å": {"Si": [2.72, 2.72, 2.76, 2.76, 2.77, 2.77, 2.77, 2.77, 2.77, 2.77], "W": [3.2, 3.2, 3.21, 3.21]}, "guest's Bader charge, e": 0.5, "guest's Bader volume, Å³": 15.9, "guest's moment, μB": 0.0, "relaxation volume, Å³": 11.5, "those distances in the perfect crystal, Å": {"Si": [2.61, 2.61, 2.61, 2.61, 2.61, 2.61, 2.61, 2.61, 2.61, 2.61], "W": [3.21, 3.21, 3.21, 3.21]}, "guest's distance from the site, Å": 0.01, "largest move of a host atom, Å": 0.17, "strain energy of the fixed cell, eV": 0.04, "atoms around the guest (x y z from it, Å)": "Si 0.01 0.00 2.72; Si 0.01 0.00 -2.72; Si -1.72 -1.72 1.32; Si -1.72 -1.72 -1.32; Si -1.71 1.73 -1.32; Si -1.72 1.73 1.32; Si 1.73 -1.72 -1.32; Si 1.73 -1.72 1.32; Si 1.72 1.72 1.32; Si 1.72 1.72 -1.32; W -3.20 0.00 0.00; W 0.00 -3.20 0.00; W 0.00 3.21 0.00; W 3.21 0.00 0.00"}}, "on the Si site": {"solution energy, eV": {"against pure Si": {"r²SCAN": 2.29, "PBEsol": 2.33, "RPBE": 2.29, "optB86b-vdW": 2.19}, "W-rich": {"r²SCAN": 1.82, "PBEsol": 1.66, "RPBE": 1.84, "optB86b-vdW": 1.73}, "Si-rich": {"r²SCAN": 2.29, "PBEsol": 2.33, "RPBE": 2.29, "optB86b-vdW": 2.19}}, "agreement": "r²SCAN, PBEsol, RPBE and optB86b-vdW put its value against pure Si from 2.19 to 2.33 eV, a spread of 6% of r²SCAN's value.", "in r²SCAN": {"guest's nearest atoms' distances, Å": {"W": [2.66, 2.71, 2.71, 2.71, 2.71], "Si": [2.67, 2.69, 2.69, 2.69, 2.69, 3.21, 3.21, 3.22, 3.22]}, "guest's Bader charge, e": 0.25, "guest's Bader volume, Å³": 14.9, "guest's moment, μB": 0.0, "relaxation volume, Å³": 9.4, "those distances in the perfect crystal, Å": {"Si": [2.58, 2.63, 2.63, 2.63, 2.63, 3.21, 3.21, 3.21, 3.21], "W": [2.61, 2.61, 2.61, 2.61, 2.61]}, "guest's distance from the site, Å": 0.04, "largest move of a host atom, Å": 0.09, "strain energy of the fixed cell, eV": 0.02, "atoms around the guest (x y z from it, Å)": "W 0.00 0.00 -2.66; Si 0.00 0.00 2.67; Si 1.66 1.66 -1.32; Si 1.66 -1.66 -1.32; Si -1.66 -1.66 -1.32; Si -1.66 1.66 -1.32; W 1.65 1.65 1.37; W 1.65 -1.65 1.37; W -1.65 -1.65 1.37; W -1.65 1.65 1.37; Si 3.21 0.00 0.05; Si 0.00 3.21 0.05; Si 0.00 -3.21 0.05; Si -3.22 0.00 0.05"}}, "added, as an interstitial": {"solution energy, eV": {"r²SCAN": 8.29, "PBEsol": 8.16, "RPBE": 7.99, "optB86b-vdW": 7.9}, "agreement": "r²SCAN, PBEsol, RPBE and optB86b-vdW put it from 7.90 to 8.29 eV, a spread of 5% of r²SCAN's value.", "in r²SCAN": {"form": "The guest is on a site of Si, 0.01 Å from its centre. An atom of Si (3.5 Å from the guest) lies off the sites, 2.19 Å from an atom of Si.", "guest's nearest atoms' distances, Å": {"W": [2.69, 2.73, 2.73, 2.73, 2.73], "Si": [2.71, 2.71, 2.72, 2.72, 2.72, 3.22, 3.22, 3.22, 3.25]}, "guest's moment, μB": 0.0, "relaxation volume, Å³": 28.0, "atoms around the guest (x y z from it, Å)": "W 0.00 -0.01 -2.69; Si 1.66 1.65 -1.37; Si -1.66 1.65 -1.37; Si 1.66 -1.67 -1.37; Si -1.66 -1.67 -1.37; Si 0.00 -0.63 2.65; W 1.69 1.67 1.34; W -1.69 1.67 1.34; W 1.69 -1.70 1.30; W -1.69 -1.70 1.30; Si 0.00 3.22 -0.01; Si 3.22 -0.01 -0.01; Si -3.22 -0.01 -0.01; Si 0.00 -3.25 -0.02", "strain energy of the fixed cell, eV": 0.22}}}, "compared": {"W-rich": {"lowest of these sites": {"r²SCAN": "Si site", "PBEsol": "Si site", "RPBE": "Si site", "optB86b-vdW": "Si site"}, "each route's highest saddle over the guest on its lowest site, eV": {"as an interstitial": {"r²SCAN": 9.34, "PBEsol": 9.22, "RPBE": 8.78, "optB86b-vdW": 8.76}, "by Si vacancies": {"PBEsol": 2.03, "RPBE": 1.68, "optB86b-vdW": 1.81}}, "lowest of these routes": {"r²SCAN": "by Si vacancies", "PBEsol": "by Si vacancies", "RPBE": "by Si vacancies", "optB86b-vdW": "by Si vacancies"}}, "Si-rich": {"lowest of these sites": {"r²SCAN": "Si site", "PBEsol": "Si site", "RPBE": "Si site", "optB86b-vdW": "Si site"}, "each route's highest saddle over the guest on its lowest site, eV": {"as an interstitial": {"r²SCAN": 8.87, "PBEsol": 8.55, "RPBE": 8.33, "optB86b-vdW": 8.3}, "by Si vacancies": {"PBEsol": 2.7, "RPBE": 2.14, "optB86b-vdW": 2.27}}, "lowest of these routes": {"r²SCAN": "by Si vacancies", "PBEsol": "by Si vacancies", "RPBE": "by Si vacancies", "optB86b-vdW": "by Si vacancies"}}}, "notes_on_the_results": {"doubts": ["The route as an interstitial has doubts, which its own record lists.", "The route by Si vacancies has doubts, which its own record lists."]}, "run_times": ["r²SCAN relaxation of the perfect supercell, in our DFT code (192 atoms): 130 s on 16 vCPUs (AMD EPYC).", "r²SCAN single points at the full cutoff, on the fine mesh with a search for lower electronic states, and on the coarse mesh, in our DFT code, 5 runs (192 to 193 atoms): 874 to 2,282 s each on 32 vCPUs (AMD EPYC, Intel Xeon).", "single points in PBEsol, RPBE, optB86b-vdW, in our DFT code, 3 runs (192 atoms): 189 to 313 s each on 8 vCPUs (AMD EPYC).", "relaxations of a reference crystal or molecule in each functional, in our DFT code, 8 runs (1 to 8 atoms): 4 to 53 s each on 8 vCPUs (AMD EPYC).", "a search for single sites' forms with the learned potential PET-OMat-S 1.0, which only proposes structures, 2 runs (192 atoms): 90 to 118 s each on 4 vCPUs (AMD EPYC).", "r²SCAN relaxations of one site, in our DFT code, 2 runs (192 atoms): 214 to 263 s each on 8 vCPUs (AMD EPYC).", "a search for forms and paths with the learned potential PET-OMat-S 1.0, which only proposes structures, 2 runs (193 atoms): 1,788 to 3,287 s each on 8 vCPUs (AMD EPYC, Intel Xeon).", "a stretch of the search for the lowest path, which is many r²SCAN relaxations and elastic bands, in our DFT code, 3 runs (193 atoms): 2,520 to 3,211 s each on 16 vCPUs (AMD EPYC).", "r²SCAN single points at the full cutoff, on the fine mesh with a search for lower electronic states, and on the coarse mesh, in our DFT code (193 atoms): 47 s on one H100.", "single points in PBEsol, RPBE, optB86b-vdW, in our DFT code (193 atoms): 27 s on one H100."]}